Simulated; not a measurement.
{"formula": "CuNi3Sn2S8", "space_group": "Imm2", "property": "magnetic ground state among collinear orders", "method": {"name": "r²SCAN", "program": "dft", "known_error": "On metals of V to Ni other than oxides and halides in our tests, it told rightly whether a magnet has a net moment or is an antiferromagnet in 82 of 96, made strong magnets' net moments 14% too large on average, and gave moments to 13 of 22 that have no magnetic order. Its competing phases and elements may have used any of our builds. Put on one zero, their energies agreed within 0.13 meV per atom in nine of ten, but about one magnetic run in fifty ended in another state."}, "notes": ["The moments are spins alone, and a site's is that within a sphere whose radius is about 0.4 of its atom's shortest bond.", "A label such as Ni1 counts that element's sites, in the structure's order.", "The values with spin–orbit coupling rest on a further run, with no atom moved and the spins started along c. All the others leave it out.", "The polarisation is averaged over about 0.1 eV.", "Without a U, r²SCAN can turn an insulating sulfide or selenide with moments into a metal, as r²SCAN did GaV₄S₈ in our tests, though most such metals had no gap in HSE06 either.", "r²SCAN can give a metal moments that are too large, or that the real one lacks, and can choose the wrong order."], "caution": "Some of these results are doubtful; see the notes after them.", "structure": {"cell": {"a": 7.032, "b": 7.222, "c": 10.03}, "sites": [["Cu", "2a", 0, 0, 0], ["Ni", "2b", 0, 0.5, 0.2766], ["Ni", "4c", 0.2513, 0, 0.3866], ["Sn", "4d", 0, 0.2512, 0.6388], ["S", "4c", 0.246, 0, 0.1492], ["S", "4c", 0.258, 0, 0.6262], ["S", "4d", 0, 0.2261, 0.3853], ["S", "4d", 0, 0.274, 0.8881]], "relaxed_in": "r²SCAN", "starting_structure": "a calculated one from the Materials Project"}, "values": {"magnetic_order": "ferrimagnetic", "kind_of_order_is_decided_in_this_method": false, "net_moment_μB_per_formula_unit": 1.0, "magnetisation_T": 0.046, "site_moments_μB": {"Cu": -0.07, "Ni1": -1.13, "Ni2": 1.12, "S2": -0.05, "S4": 0.05}, "spin_polarisation_at_fermi_level_percent": 100, "whole_band_gap_of_the_insulating_spin_eV": 0.86, "with_spin_orbit": {"sizes_of_spin_moments_μB": {"Ni": 1.13}, "net_spin_moment_μB_per_formula_unit": 1.0}, "without_it_on_the_same_k_points": {"sizes_of_spin_moments_μB": {"Ni": 1.13}, "net_spin_moment_μB_per_formula_unit": 1.0}, "list_of_orders": [{"order": "the ground state's order (spins opposed in none of the Ni2–Ni2 pairs at 3.50 Å, none at 3.53 Å, all of the Ni1–Ni2 pairs at 4.17 Å and all at 4.28 Å)", "energy_meV_per_magnetic_atom": 0}, {"order": "spins opposed in none of the Ni2–Ni2 pairs at 3.50 Å, none at 3.53 Å, half of the Ni1–Ni2 pairs at 4.17 Å and all at 4.28 Å", "energy_meV_per_magnetic_atom": 8.6}, {"order": "spins opposed in all of the Ni2–Ni2 pairs at 3.50 Å, none at 3.53 Å, all of the Ni1–Ni2 pairs at 4.17 Å and half at 4.28 Å", "energy_meV_per_magnetic_atom": 16.8}]}, "ground_state": {"method": "r²SCAN", "program": "dft", "energy_above_hull_meV_per_atom": 42}, "notes_on_the_results": {"notes": ["By their coarse meshes of k-points, the list's energies can be several meV off.", "The magnetic order is undecided, since the lowest states are too close to rank with confidence. One of them has opposed spins and no net moment, and the values are for another. Spins are parallel out to 3.53 Å, and opposed in all of the Ni1–Ni2 pairs at 4.17 Å and in all at 4.28 Å.", "This is the lowest state found from 12 collinear starts. The list's distances and energies, per Ni, are from rougher runs with fewer k-points, on the structure relaxed from parallel spins. Some spins of a parallel start turned over by themselves, so there is no relaxed parallel state to compare with. The list leaves out further states, from +27 up.", "It is a half-metal, with its gap in the minority spin."]}}